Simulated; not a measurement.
{"series": "Responses to fields and strains: ZnO with n Be on cation sites, in a cell of 48 formula units, as a film at 0% strain", "what_changes": "the number n", "about": "These values are gathered from the members' own records, and the series may have further members that aren't given here. A pair of members is compared in the methods that have both. The methods disagree on it if two put it in opposite orders, each by more than any stated margin, and it's otherwise too close to tell if one is within that margin. Signs are counted likewise. A percentage is null where the mean size is within the margin. Agreement between methods doesn't show that they're right.", "quantities": [{"quantity": "the wurtzite phase's static permittivity along c", "methods_and_checks": ["DFT, for one domain at 0 K, from structures that the learned potential PET-MAD proposed. Each functional has its own relaxations. Against measurements, the static permittivity of stress-free cells in r²SCAN+rVV10 had errors of +12 to +18% (2 values) in ZnO and its alloys."], "members": [{"member": "n = 0 (Zn48O48)", "r²SCAN+rVV10": 9.52, "r²SCAN": 9.65, "PBEsol": 10.87, "LDA": 10.11}, {"member": "n = 4 (Zn44Be4O48)", "r²SCAN+rVV10": 9.44, "r²SCAN": 9.58, "PBEsol": 10.52, "LDA": 9.81}, {"member": "n = 12 (Zn36Be12O48)", "r²SCAN+rVV10": 9.7, "r²SCAN": 10.0, "PBEsol": 10.41, "LDA": 9.68}], "agreement": {"margin": 0.05, "all methods": {"on_each_member's_sign": {"agree": 3, "disagree": 0}, "on_each_pair's_order": {"agree": 1, "disagree": 2}}, "r²SCAN against r²SCAN+rVV10": {"on_each_member's_sign": {"agree": 3, "disagree": 0}, "on_each_pair's_order": {"agree": 3, "disagree": 0}, "mean_difference": 0.19, "mean_absolute_difference_as_percent_of_the_mean_size": 2.0, "mean_absolute_difference_in_changes_between_members_as_percent_of_their_mean_size": 65.4}, "PBEsol against r²SCAN+rVV10": {"on_each_member's_sign": {"agree": 3, "disagree": 0}, "on_each_pair's_order": {"agree": 1, "disagree": 2}, "mean_difference": 1.05, "mean_absolute_difference_as_percent_of_the_mean_size": 11.0, "mean_absolute_difference_in_changes_between_members_as_percent_of_their_mean_size": 246.2}, "LDA against r²SCAN+rVV10": {"on_each_member's_sign": {"agree": 3, "disagree": 0}, "on_each_pair's_order": {"agree": 1, "disagree": 2}, "mean_difference": 0.313, "mean_absolute_difference_as_percent_of_the_mean_size": 3.4, "mean_absolute_difference_in_changes_between_members_as_percent_of_their_mean_size": 234.6}}}, {"quantity": "the wurtzite phase's e33, in C/m²", "methods_and_checks": ["DFT, for one domain at 0 K, from structures that the learned potential PET-MAD proposed. Each functional has its own relaxations. Against measurements, the constants e of stress-free cells in r²SCAN+rVV10 had errors of +9 to +43% (3 values) in ZnO and its alloys."], "members": [{"member": "n = 0 (Zn48O48)", "r²SCAN+rVV10": 1.33, "r²SCAN": 1.26, "PBEsol": 1.24, "LDA": 1.32}, {"member": "n = 4 (Zn44Be4O48)", "r²SCAN+rVV10": 1.28, "r²SCAN": 1.22, "PBEsol": 1.2, "LDA": 1.27}, {"member": "n = 12 (Zn36Be12O48)", "r²SCAN+rVV10": 1.13, "r²SCAN": 1.01, "PBEsol": 1.06, "LDA": 1.16}], "agreement": {"margin": 0.015, "all methods": {"on_each_member's_sign": {"agree": 3, "disagree": 0}, "on_each_pair's_order": {"agree": 3, "disagree": 0}}, "r²SCAN against r²SCAN+rVV10": {"on_each_member's_sign": {"agree": 3, "disagree": 0}, "on_each_pair's_order": {"agree": 3, "disagree": 0}, "mean_difference": -0.0833, "mean_absolute_difference_as_percent_of_the_mean_size": 6.7, "mean_absolute_difference_in_changes_between_members_as_percent_of_their_mean_size": 30.0}, "PBEsol against r²SCAN+rVV10": {"on_each_member's_sign": {"agree": 3, "disagree": 0}, "on_each_pair's_order": {"agree": 3, "disagree": 0}, "mean_difference": -0.08, "mean_absolute_difference_as_percent_of_the_mean_size": 6.4, "mean_absolute_difference_in_changes_between_members_as_percent_of_their_mean_size": 10.0}, "LDA against r²SCAN+rVV10": {"on_each_member's_sign": {"agree": 3, "disagree": 0}, "on_each_pair's_order": {"agree": 3, "disagree": 0}, "mean_difference": 0.00333, "mean_absolute_difference_as_percent_of_the_mean_size": 1.3, "mean_absolute_difference_in_changes_between_members_as_percent_of_their_mean_size": 20.0}}}, {"quantity": "the wurtzite phase's d33 with its plane clamped, in pm/V", "methods_and_checks": ["DFT, for one domain at 0 K, from structures that the learned potential PET-MAD proposed. Each functional has its own relaxations. Against measurements, the constants d of stress-free cells in r²SCAN+rVV10 had errors of +71 to +122% (2 values) in ZnO and its alloys."], "members": [{"member": "n = 0 (Zn48O48)", "r²SCAN+rVV10": 5.95, "r²SCAN": 5.7, "PBEsol": 5.74, "LDA": 5.52}, {"member": "n = 4 (Zn44Be4O48)", "r²SCAN+rVV10": 5.48, "r²SCAN": 5.25, "PBEsol": 5.29, "LDA": 5.09}, {"member": "n = 12 (Zn36Be12O48)", "r²SCAN+rVV10": 4.47, "r²SCAN": 4.07, "PBEsol": 4.33, "LDA": 4.31}], "agreement": {"margin": 0.05, "all methods": {"on_each_member's_sign": {"agree": 3, "disagree": 0}, "on_each_pair's_order": {"agree": 3, "disagree": 0}}, "r²SCAN against r²SCAN+rVV10": {"on_each_member's_sign": {"agree": 3, "disagree": 0}, "on_each_pair's_order": {"agree": 3, "disagree": 0}, "mean_difference": -0.293, "mean_absolute_difference_as_percent_of_the_mean_size": 5.5, "mean_absolute_difference_in_changes_between_members_as_percent_of_their_mean_size": 11.5}, "PBEsol against r²SCAN+rVV10": {"on_each_member's_sign": {"agree": 3, "disagree": 0}, "on_each_pair's_order": {"agree": 3, "disagree": 0}, "mean_difference": -0.18, "mean_absolute_difference_as_percent_of_the_mean_size": 3.4, "mean_absolute_difference_in_changes_between_members_as_percent_of_their_mean_size": 4.7}, "LDA against r²SCAN+rVV10": {"on_each_member's_sign": {"agree": 3, "disagree": 0}, "on_each_pair's_order": {"agree": 3, "disagree": 0}, "mean_difference": -0.327, "mean_absolute_difference_as_percent_of_the_mean_size": 6.2, "mean_absolute_difference_in_changes_between_members_as_percent_of_their_mean_size": 18.2}}}, {"quantity": "the wurtzite phase's thickness coupling kt², in %", "methods_and_checks": ["DFT, for one domain at 0 K, from structures that the learned potential PET-MAD proposed. Each functional has its own relaxations. This quantity wasn't checked against measurements in ZnO."], "members": [{"member": "n = 0 (Zn48O48)", "r²SCAN+rVV10": 8.6, "r²SCAN": 7.8, "PBEsol": 6.9, "LDA": 7.5}, {"member": "n = 4 (Zn44Be4O48)", "r²SCAN+rVV10": 7.8, "r²SCAN": 7.0, "PBEsol": 6.4, "LDA": 6.9}, {"member": "n = 12 (Zn36Be12O48)", "r²SCAN+rVV10": 5.5, "r²SCAN": 4.4, "PBEsol": 4.7, "LDA": 5.5}], "agreement": {"margin": 0.15, "all methods": {"on_each_member's_sign": {"agree": 3, "disagree": 0}, "on_each_pair's_order": {"agree": 3, "disagree": 0}}, "r²SCAN against r²SCAN+rVV10": {"on_each_member's_sign": {"agree": 3, "disagree": 0}, "on_each_pair's_order": {"agree": 3, "disagree": 0}, "mean_difference": -0.9, "mean_absolute_difference_as_percent_of_the_mean_size": 12.3, "mean_absolute_difference_in_changes_between_members_as_percent_of_their_mean_size": 9.7}, "PBEsol against r²SCAN+rVV10": {"on_each_member's_sign": {"agree": 3, "disagree": 0}, "on_each_pair's_order": {"agree": 3, "disagree": 0}, "mean_difference": -1.3, "mean_absolute_difference_as_percent_of_the_mean_size": 17.8, "mean_absolute_difference_in_changes_between_members_as_percent_of_their_mean_size": 29.0}, "LDA against r²SCAN+rVV10": {"on_each_member's_sign": {"agree": 3, "disagree": 0}, "on_each_pair's_order": {"agree": 3, "disagree": 0}, "mean_difference": -0.667, "mean_absolute_difference_as_percent_of_the_mean_size": 9.1, "mean_absolute_difference_in_changes_between_members_as_percent_of_their_mean_size": 35.5}}}, {"quantity": "the wurtzite phase's C33, in GPa", "methods_and_checks": ["DFT, for one domain at 0 K, from structures that the learned potential PET-MAD proposed. Each functional has its own relaxations. Against measurements, the stiffness of stress-free cells in r²SCAN+rVV10 had errors of −19 to +14% (5 values) in ZnO and its alloys."], "members": [{"member": "n = 0 (Zn48O48)", "r²SCAN+rVV10": 223.0, "r²SCAN": 221.0, "PBEsol": 217.0, "LDA": 239.0}, {"member": "n = 4 (Zn44Be4O48)", "r²SCAN+rVV10": 235.0, "r²SCAN": 232.0, "PBEsol": 227.0, "LDA": 250.0}, {"member": "n = 12 (Zn36Be12O48)", "r²SCAN+rVV10": 252.0, "r²SCAN": 248.0, "PBEsol": 245.0, "LDA": 268.0}], "agreement": {"margin": 1.5, "all methods": {"on_each_member's_sign": {"agree": 3, "disagree": 0}, "on_each_pair's_order": {"agree": 3, "disagree": 0}}, "r²SCAN against r²SCAN+rVV10": {"on_each_member's_sign": {"agree": 3, "disagree": 0}, "on_each_pair's_order": {"agree": 3, "disagree": 0}, "mean_difference": -3.0, "mean_absolute_difference_as_percent_of_the_mean_size": 1.3, "mean_absolute_difference_in_changes_between_members_as_percent_of_their_mean_size": 6.9}, "PBEsol against r²SCAN+rVV10": {"on_each_member's_sign": {"agree": 3, "disagree": 0}, "on_each_pair's_order": {"agree": 3, "disagree": 0}, "mean_difference": -7.0, "mean_absolute_difference_as_percent_of_the_mean_size": 3.0, "mean_absolute_difference_in_changes_between_members_as_percent_of_their_mean_size": 6.9}, "LDA against r²SCAN+rVV10": {"on_each_member's_sign": {"agree": 3, "disagree": 0}, "on_each_pair's_order": {"agree": 3, "disagree": 0}, "mean_difference": 15.7, "mean_absolute_difference_as_percent_of_the_mean_size": 6.6, "mean_absolute_difference_in_changes_between_members_as_percent_of_their_mean_size": 3.4}}}]}